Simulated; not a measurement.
{"formula": "AgAsSeS", "space_group": "Pm", "property": "relaxed structure and formation energy", "method": {"name": "r²SCAN", "program": "dft", "known_error": "On compounds other than oxides and halides in our tests, it missed measured formation enthalpies by 0.06 eV per atom and volumes by 1.6% on average. Its competing phases and elements may have used any of our builds. Put on one zero, their energies agreed within 0.13 meV per atom in nine of ten, but about one magnetic run in fifty ended in another state."}, "notes": ["A learned potential took the relaxation's first steps, and DFT finished it. No distortion of lower symmetry was looked for, except any that an order of spins or orbitals brings, so the crystal may be unstable against one.", "The hull is built from a list of measured and predicted phases of these elements, in the same method. Most of those were relaxed by a learned potential and then loosely by DFT, which in a few left the potential's cell as it was.", "In our tests the cohesive energies of 22 transition metals missed by 0.4 eV per atom on average, and a compound carries its elements' errors in proportion.", "Our list of phases has no other structure of this formula, so none was compared.", "r²SCAN puts Cu's and Ag's filled d levels too high, so such a compound's gap is typically 0.6 to 1.1 eV too narrow, and can close."], "caution": "Some of these results are doubtful; see the notes after them.", "structure": {"cell": {"a": 3.994, "b": 3.764, "c": 5.938, "beta": 94.25}, "sites": [["Ag", "1a", 0, 0, 0], ["As", "1b", 0.5032, 0.5, 0.538], ["Se", "1a", 0.0914, 0, 0.4492], ["S", "1b", 0.5257, 0.5, 0.9071]], "relaxed_in": "r²SCAN", "before_relaxation": {"source": "a calculated one from the Alexandria database", "space_group": "Pm", "cell": {"a": 3.921, "b": 3.8, "c": 6.085, "beta": 94.06}, "sites": [["Ag", "1a", 0, 0, 0], ["As", "1b", 0.4978, 0.5, 0.5342], ["Se", "1a", 0.069, 0, 0.4416], ["S", "1b", 0.5163, 0.5, 0.899]]}}, "values": {"formation_energy_eV_per_atom": -0.141, "energy_above_hull_meV_per_atom": 23, "cohesive_energy_eV_per_atom": 2.95, "band_gap_eV": 0.0, "states_at_fermi_level_per_eV_per_atom": 0.008, "unenhanced_sommerfeld_coefficient_mJ_per_K2_per_mol_of_atoms": 0.019, "density_g_per_cm3": 5.48, "volume_Å3_per_atom": 22.26, "magnetic_order": "none", "dimensions_of_bonding": 3, "is_polar": true, "nearest_neighbours_Å": {"As–S": 2.19, "As–Se": 2.53, "Ag–Se": 2.67}, "neighbours": {"Ag": "2 Se at 2.67 and 3.32 Å and 4 S (2 at 2.70 and 2 at 2.90 Å) [AgSe₂S₄ octahedron, uneven bonds, angles 71 to 104°]", "As": "1 S at 2.19 Å and 2 Se at 2.53 Å [AsSSe₂ trigonal pyramid]", "Se": "2 As at 2.53 Å and 2 Ag at 2.67 and 3.32 Å", "S": "1 As at 2.19 Å and 4 Ag (2 at 2.70 and 2 at 2.90 Å)"}, "shortest_distances_of_other_pairs_Å": {"Ag–Ag": 3.76}, "lowest_mixture_of_other_formulas": [{"formula": "AgAsS2", "space_group": "R-3", "share_of_atoms": 0.5, "formation_energy_eV_per_atom": -0.177, "structure_is_from": "the Materials Project"}, {"formula": "AgAsSe2", "space_group": "R-3", "share_of_atoms": 0.5, "formation_energy_eV_per_atom": -0.152, "structure_is_by_analogy": true}], "energy_above_that_mixture_meV_per_atom": 23}, "notes_on_the_results": {"notes": ["The states at the Fermi level are averaged over about 0.1 eV. The mesh of k-points doesn't resolve so few, so they and the Sommerfeld coefficient are only rough.", "Through its 2 Se and 4 S, Ag shares edges with 4 Ag and 2 As, and corners with 6 Ag (Ag–S/Se–Ag 157 to 166°) and 4 As. Through its 2 Se and 1 S, As shares edges with 2 Ag, and corners with 4 Ag and 2 As (As–Se–As 96°).", "The formation energy is relative to fcc Ag, black As (not its usual form), trigonal Se and orthorhombic S₈.", "No lower state came from starting with parallel spins.", "Any gap is under 0.05 eV, as the valence and conduction bands touch or nearly do. They are at most 0.01 eV apart."]}, "run_times": {"relaxation_and_ground_state": ["The learned potential PET-MAD, first guess at the structure, which DFT may not use (4 atoms): 11 s on 4 vCPUs (AMD EPYC).", "r²SCAN single point, 5 runs (4 atoms): from 8 s (350 k-points, light settings) to 25 s (350 k-points, spin-polarised, light settings) on 4 vCPUs (AMD EPYC), summing to 74 s.", "r²SCAN relaxation, 2 runs (4 atoms): 26 s (192 k-points, 8 steps) and 29 s (400 k-points, 7 steps) on 4 vCPUs (AMD EPYC).", "r²SCAN relaxation (4 atoms, 2,304 k-points, 7 steps): 56 s on 16 vCPUs (AMD EPYC).", "r²SCAN single point with band energies, 2 runs (4 atoms, 490 k-points): 14 s (bands at 638 k-points) and 26 s (bands at 2,326 k-points) on 16 vCPUs (AMD EPYC).", "r²SCAN single point with band energies (4 atoms, 490 k-points, bands at 34 k-points): 18 s on 4 vCPUs (AMD EPYC).", "Together these used 36 vCPU-minutes."]}}